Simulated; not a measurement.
{"material": "amorphous SiO₂/largely crystalline HfO₂ with an oxide layer of 75% C and 25% Lu", "family": "dipole layers between amorphous silica and largely crystalline hafnia", "design": {"dopant": "Lu", "codopant": "C", "share": 75}, "added_cations_1e14_per_cm2": {"C": 5.44, "Lu": 1.81}, "method": "Learned potentials made this structure. NEP89 quenched the two films, and PET-MAD relaxed them, and then, with every mass set to 25 u, melted the middle of the stack at 5000 K, held it at 3200 K for 4.5 ps, cooled it to 1400 K in 9 ps and then to 100 K, and relaxed it. r²SCAN at 500 eV (PAW, Γ point, dipole correction) then relaxed it for up to 12 steps, towards 0.12 eV/Å. Atoms tagged 0 stayed where the potentials put them, and those tagged 2 moved as one body. The undoped stacks' and crystalline oxides' values were calculated beforehand in the DFT code, with the same PAW files. A threshold shift is the vacuum step of a blank, which is the same stack with a layer of HfO₂, less this stack's. In trials with C alone, no chain of bonds joined the silica to the hafnia in 12 of 16 cells. The shift of such a cell is that of two separate faces with the oxide between them, and not of a bonded gate stack. About half of the carbon was free CO₂.", "check_against_measurements": "This method missed its check: for six elements, differences between mean shifts were 0.32 V off, where 0.25 was allowed and predicting no change gives 0.44. That supports a large change's direction, and not its size. The other quantities are unchecked. No measured shift was compared for C. No measured shift was compared for Lu.", "limits": "There is no silicon channel, gate metal or fixed charge, and the layer was put at the interface by hand. The potentials have no explicit long-range electrostatics. PET-MAD's energies favour large dipoles more than r²SCAN's do, so it probably exaggerates differences between layers. The slab's free faces can set its gap. The melt's height is fixed by an assumed volume for each oxide, which the added thickness mostly repeats.", "note": "This is one small glass. Its step scatters from glass to glass by 0.6 to 1.2 V, depending on the layer, so only the mean of many is a prediction. A state's shares are as the DFT code divides it among the atoms, and another division would give other shares.", "zero_of_the_shifts": "The blank only adds HfO₂ to HfO₂, which should shift nothing, yet its vacuum step lies 0.26 ± 0.05 V from that of the stack with no layer, for an unknown cause. So the zero of these shifts is unsure by about that much, and those from the blank were mostly more negative than the measured ones.", "threshold_shift_of_all_cells_V": {"mean": -0.466, "standard_error": 0.112, "cells": 119, "mean_from_the_stack_with_no_layer": -0.196}, "r2SCAN": {"vacuum_step_hafnia_less_silica_eV": -0.757, "slab_gap_eV": 4.45, "highest_filled_state_shares": {"O": 0.95, "Si": 0.0, "Hf": 0.05, "Lu": 0.0, "C": 0.0}, "lowest_empty_state_shares": {"O": 0.39, "Si": 0.0, "Hf": 0.61, "Lu": 0.0, "C": 0.0}, "threshold_shift_V": -1.034, "largest_force_left_eV_per_angstrom": 0.138, "dopants": {"C": {"effective_coordination_number": 2.47, "oxygen_bond_angstrom": 1.22, "share_of_its_oxygens_on_Si": 0.07, "share_of_its_oxygens_on_Hf": 0.47}, "Lu": {"effective_coordination_number": 6.02, "oxygen_bond_angstrom": 2.23, "share_of_its_oxygens_on_Si": 0.23, "share_of_its_oxygens_on_Hf": 0.54}}, "Si_O_Si_bridges": 46, "oxygens_on_one_Si": 4, "O_O_bonds": 0}, "structure_from_the_learned_potentials": {"cell_angstrom": [10.5, 10.5, 30.0], "elements": "O O Si O Si O Si O O O O Si O Si O O Si O O O O O O Si O O O O Si O O O Si Si Si O O Si O O Si O Si O O Si Si O O Si O Si Si O Si Si O O O O O O O O O O O Si O O Si Si Hf O O Hf O Hf Hf O O O O O O Hf O Hf O O O O O Hf Hf O Hf Hf O O Hf Hf O O Hf Hf Hf O O Hf O Hf O O O O O O Hf Hf O O O Hf O Hf O O O O O O O O O O O O Hf O O O Hf Hf O O O O Lu O O O C O O O O O O C C O Lu C C O C", "tags": "11100011000100101010111111001111011110100100110001010000101110011011010122222211221222221121222212211121121121211122221212121121112111112112112111111111111111111111111", "positions_angstrom": [[7.058, 2.774, 10.408], [3.302, 5.748, 9.799], [0.564, 6.17, 10.858], [10.055, 2.446, 8.983], [4.059, 4.326, 6.033], [10.076, 6.903, 7.825], [3.192, 6.824, 11.061], [7.846, 1.069, 12.308], [9.13, 8.247, 5.946], [6.52, 6.773, 7.788], [8.006, 0.011, 5.878], [2.877, 10.074, 10.92], [5.602, 4.932, 5.967], [1.937, 6.441, 5.725], [1.054, 7.31, 9.772], [5.473, 0.71, 6.616], [5.948, 6.649, 11.125], [7.048, 4.171, 8.02], [7.152, 7.128, 12.078], [9.766, 10.467, 7.731], [9.14, 0.388, 10.207], [5.647, 7.802, 9.98], [4.02, 0.666, 10.383], [2.869, 1.437, 9.443], [4.894, 3.595, 9.464], [9.704, 6.657, 11.542], [3.003, 5.303, 5.187], [2.064, 6.485, 7.35], [9.058, 0.13, 11.801], [6.908, 3.311, 13.096], [2.519, 3.046, 9.548], [4.546, 6.506, 11.903], [3.913, 1.186, 6.46], [8.481, 7.687, 11.33], [6.443, 3.965, 9.531], [5.139, 1.504, 14.112], [1.861, 6.306, 11.844], [9.46, 9.825, 6.241], [6.534, 5.343, 10.378], [7.665, 1.368, 8.073], [1.809, 9.397, 5.983], [8.17, 7.862, 9.73], [6.841, 5.403, 6.965], [6.835, 9.361, 7.992], [8.799, 9.074, 12.05], [10.446, 3.141, 10.497], [6.793, 7.977, 8.847], [0.389, 10.054, 5.457], [3.007, 0.001, 5.75], [6.177, 2.658, 14.428], [3.948, 2.685, 5.741], [3.495, 4.288, 9.097], [1.074, 7.456, 8.186], [0.328, 6.162, 5.42], [9.141, 1.09, 8.747], [9.542, 6.713, 6.298], [2.213, 8.9, 14.987], [3.537, 4.511, 7.514], [2.451, 0.098, 12.42], [7.305, 2.308, 15.543], [0.401, 4.69, 10.227], [3.166, 1.264, 7.905], [1.465, 8.93, 7.545], [1.054, 2.368, 11.436], [3.14, 8.476, 10.876], [2.218, 7.992, 5.221], [10.367, 0.468, 12.683], [7.727, 2.632, 11.88], [8.254, 5.712, 6.185], [1.761, 0.267, 9.897], [6.946, 0.243, 7.122], [1.249, 1.312, 12.671], [9.82, 8.813, 24.375], [2.816, 2.315, 22.807], [8.065, 4.719, 24.802], [8.068, 0.905, 23.287], [9.814, 2.318, 22.804], [4.567, 0.905, 23.29], [6.23, 2.214, 20.582], [8.071, 0.987, 21.125], [2.816, 7.563, 22.79], [1.068, 9.957, 24.808], [4.603, 1.053, 21.153], [8.071, 9.962, 24.808], [9.818, 5.036, 22.988], [6.318, 8.814, 24.38], [6.316, 10.29, 22.998], [1.069, 6.151, 23.27], [0.964, 5.873, 14.312], [1.728, 1.319, 18.557], [4.564, 9.961, 24.813], [2.138, 9.437, 20.229], [9.823, 7.564, 22.788], [2.818, 3.569, 24.388], [6.317, 3.572, 24.383], [8.065, 2.276, 24.759], [2.781, 0.739, 20.227], [9.816, 3.57, 24.386], [9.819, 10.29, 22.992], [7.853, 3.521, 20.687], [8.41, 2.216, 17.161], [9.668, 7.816, 20.616], [4.569, 2.274, 24.764], [1.831, 1.884, 14.029], [8.252, 5.057, 19.458], [1.068, 0.904, 23.286], [9.78, 2.437, 20.748], [2.986, 6.588, 19.05], [1.068, 7.515, 24.746], [4.451, 5.147, 19.008], [1.068, 4.713, 24.804], [1.95, 2.719, 17.1], [2.442, 4.068, 18.433], [1.032, 6.78, 20.971], [6.318, 5.037, 22.982], [8.07, 7.521, 24.741], [6.313, 2.316, 22.803], [2.819, 5.034, 22.99], [3.046, 7.758, 20.685], [8.068, 6.154, 23.268], [4.549, 6.208, 21.129], [4.569, 4.718, 24.804], [8.146, 6.382, 21.177], [2.817, 8.812, 24.378], [1.026, 1.353, 21.158], [8.108, 10.411, 19.292], [1.063, 2.27, 24.76], [4.956, 3.53, 19.911], [1.511, 0.172, 16.099], [9.55, 1.451, 19.057], [6.32, 7.567, 22.789], [8.753, 0.085, 17.23], [4.402, 10.046, 16.497], [4.789, 8.703, 20.412], [0.356, 5.551, 16.848], [8.236, 4.071, 17.777], [4.571, 7.52, 24.741], [7.784, 8.8, 20.493], [6.242, 7.464, 20.7], [2.818, 10.288, 22.994], [9.995, 9.419, 19.36], [6.921, 1.503, 18.755], [4.568, 6.153, 23.269], [0.198, 0.111, 17.771], [9.581, 6.612, 19.035], [10.481, 2.267, 16.794], [0.81, 8.734, 16.801], [3.239, 6.287, 14.419], [1.045, 5.603, 19.091], [4.138, 0.372, 18.564], [9.201, 3.249, 11.559], [6.346, 6.046, 19.175], [1.533, 9.347, 15.919], [3.224, 3.844, 15.765], [4.804, 4.808, 17.016], [6.692, 8.978, 18.006], [5.333, 4.006, 15.039], [6.545, 8.276, 15.803], [3.661, 1.584, 16.727], [9.946, 6.067, 16.318], [6.603, 8.649, 16.882], [10.242, 4.176, 19.946], [3.392, 0.511, 14.615], [2.103, 6.094, 14.357], [4.425, 4.2, 15.951], [9.041, 6.549, 15.812], [4.083, 0.448, 17.309]]}, "structure_after_r2SCAN": {"cell_angstrom": [10.5, 10.5, 30.0], "elements": "O O Si O Si O Si O O O O Si O Si O O Si O O O O O O Si O O O O Si O O O Si Si Si O O Si O O Si O Si O O Si Si O O Si O Si Si O Si Si O O O O O O O O O O O Si O O Si Si Hf O O Hf O Hf Hf O O O O O O Hf O Hf O O O O O Hf Hf O Hf Hf O O Hf Hf O O Hf Hf Hf O O Hf O Hf O O O O O O Hf Hf O O O Hf O Hf O O O O O O O O O O O O Hf O O O Hf Hf O O O O Lu O O O C O O O O O O C C O Lu C C O C", "tags": "11100011000100101010111111001111011110100100110001010000101110011011010122222211221222221121222212211121121121211122221212121121112111112112112111111111111111111111111", "positions_angstrom": [[7.038, 2.748, 10.304], [3.243, 5.756, 9.786], [0.524, 6.179, 10.871], [10.055, 2.446, 8.983], [4.059, 4.326, 6.033], [10.076, 6.903, 7.825], [3.136, 6.833, 11.052], [7.697, 1.054, 12.242], [9.13, 8.247, 5.946], [6.52, 6.773, 7.788], [8.006, 0.011, 5.878], [2.767, 10.095, 10.923], [5.602, 4.932, 5.967], [1.937, 6.441, 5.725], [1.031, 7.306, 9.774], [5.473, 0.71, 6.616], [5.911, 6.654, 11.113], [7.048, 4.171, 8.02], [7.105, 7.131, 12.079], [9.766, 10.467, 7.731], [9.11, 0.39, 10.205], [5.629, 7.809, 9.965], [3.925, 0.688, 10.43], [2.816, 1.444, 9.434], [4.857, 3.616, 9.471], [9.673, 6.673, 11.566], [3.003, 5.303, 5.187], [2.064, 6.485, 7.35], [8.953, 0.144, 11.795], [6.7, 3.333, 12.912], [2.473, 3.053, 9.531], [4.502, 6.515, 11.87], [3.913, 1.186, 6.46], [8.44, 7.689, 11.348], [6.408, 3.979, 9.51], [4.894, 1.516, 13.882], [1.822, 6.298, 11.854], [9.46, 9.825, 6.241], [6.511, 5.346, 10.372], [7.665, 1.368, 8.073], [1.809, 9.397, 5.983], [8.157, 7.856, 9.741], [6.841, 5.403, 6.965], [6.835, 9.361, 7.992], [8.753, 9.084, 12.053], [10.374, 3.153, 10.499], [6.793, 7.977, 8.847], [0.389, 10.054, 5.457], [3.007, 0.001, 5.75], [5.921, 2.676, 14.217], [3.948, 2.685, 5.741], [3.456, 4.294, 9.097], [1.074, 7.456, 8.186], [0.328, 6.162, 5.42], [9.141, 1.09, 8.747], [9.542, 6.713, 6.298], [2.117, 8.893, 15.019], [3.537, 4.511, 7.514], [2.261, 0.112, 12.402], [7.046, 2.277, 15.298], [0.323, 4.704, 10.241], [3.166, 1.264, 7.905], [1.465, 8.93, 7.545], [0.985, 2.39, 11.431], [3.074, 8.5, 10.899], [2.218, 7.992, 5.221], [10.207, 0.557, 12.715], [7.618, 2.615, 11.804], [8.254, 5.712, 6.185], [1.691, 0.274, 9.851], [6.946, 0.243, 7.122], [1.102, 1.359, 12.686], [9.402, 8.923, 24.084], [2.398, 2.426, 22.516], [7.647, 4.83, 24.511], [7.65, 1.016, 22.996], [9.396, 2.428, 22.513], [4.149, 1.016, 22.999], [5.835, 2.299, 20.263], [7.675, 1.085, 20.839], [2.398, 7.674, 22.499], [0.65, 10.068, 24.516], [4.221, 1.17, 20.905], [7.653, 10.072, 24.517], [9.4, 5.146, 22.696], [5.9, 8.925, 24.088], [5.898, 10.4, 22.707], [0.652, 6.261, 22.979], [1.225, 6.259, 14.52], [1.41, 1.519, 18.288], [4.146, 10.071, 24.522], [1.804, 9.626, 19.802], [9.405, 7.674, 22.496], [2.4, 3.679, 24.097], [5.899, 3.682, 24.092], [7.648, 2.386, 24.468], [2.395, 0.947, 19.992], [9.398, 3.68, 24.095], [9.401, 10.4, 22.701], [7.445, 3.617, 20.362], [8.161, 2.27, 16.905], [9.246, 7.866, 20.341], [4.151, 2.384, 24.472], [1.666, 1.927, 14.053], [7.829, 5.157, 19.128], [0.65, 1.015, 22.995], [9.364, 2.578, 20.47], [2.587, 6.723, 18.753], [0.65, 7.625, 24.455], [4.031, 5.248, 18.726], [0.65, 4.824, 24.513], [1.624, 2.834, 16.74], [2.085, 4.218, 18.077], [0.624, 6.903, 20.658], [5.9, 5.147, 22.691], [7.653, 7.632, 24.45], [5.895, 2.427, 22.512], [2.402, 5.144, 22.699], [2.636, 7.911, 20.366], [7.65, 6.265, 22.977], [4.12, 6.315, 20.825], [4.151, 4.828, 24.513], [7.729, 6.456, 20.881], [2.4, 8.922, 24.087], [0.605, 1.465, 20.878], [7.76, 10.492, 19.035], [0.646, 2.381, 24.469], [4.551, 3.627, 19.621], [1.252, 0.16, 15.989], [9.223, 1.556, 18.793], [5.902, 7.677, 22.498], [8.537, 0.128, 17.012], [4.232, 10.218, 16.439], [4.396, 8.805, 20.127], [-0.139, 5.387, 16.546], [7.88, 4.13, 17.478], [4.153, 7.631, 24.45], [7.371, 8.875, 20.19], [5.828, 7.548, 20.405], [2.4, 10.399, 22.703], [9.64, 9.511, 19.208], [6.588, 1.562, 18.463], [4.15, 6.263, 22.978], [-0.056, 0.15, 17.672], [9.162, 6.709, 18.71], [10.172, 2.392, 16.49], [0.645, 8.717, 16.773], [3.514, 6.627, 14.473], [0.639, 5.721, 18.755], [3.88, 0.683, 18.428], [9.115, 3.22, 11.549], [5.943, 6.13, 18.88], [1.356, 9.337, 15.897], [2.97, 3.986, 15.455], [4.552, 4.856, 16.768], [6.456, 9.017, 17.665], [5.106, 4.027, 14.813], [6.401, 8.689, 15.365], [3.4, 1.733, 16.505], [9.523, 5.937, 15.935], [6.42, 8.884, 16.496], [9.857, 4.307, 19.673], [3.222, 0.486, 14.552], [2.367, 6.463, 14.503], [4.176, 4.271, 15.698], [8.714, 6.464, 15.318], [3.859, 0.671, 17.177]]}, "run_times": ["melt and quench of 2 cells with the learned potential PET-MAD, 64 runs (167 atoms): 2,391 to 5,762 s each on 4 vCPUs (AMD EPYC, Intel Xeon).", "r²SCAN relaxation, 122 runs (167 atoms): 195 to 1,183 s each on 16 vCPUs (AMD EPYC, Intel Xeon).", "HSE06 single point, 4 runs (167 atoms): 502 to 599 s each on 16 vCPUs (AMD EPYC).", "r²SCAN relaxation (167 atoms): 534 s on 16 vCPUs (AMD EPYC)."]}